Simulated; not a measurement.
{"formula": "AgRh2F12", "space_group": "P-1", "property": "electronic permittivity and Born charges", "method": {"name": "HSE06 perturbation theory, with the ions held, on the structure from r²SCAN+rVV10, in its magnetic order", "program": "dft", "known_error": "In our tests of HSE06 on 15 magnetic insulators, beside four in which it gave no value or didn't finish, the electronic permittivity was typically 6% from the measured one, and no crystal's mean error was much over 10%, except in two compounds of Eu, whose values were 20 and 51% too high, but no tested crystal was made of layers or chains or had a moment on a 4d or 5d metal."}, "notes": ["HSE06, or a U, can also open a gap in a crystal that is really a metal, and an insulator's response then doesn't apply to it.", "The indices and the reflectance, at normal incidence, hold well below the gap and above the vibrations, and the polarisability is by Clausius and Mossotti's relation. A single permittivity is a mean over directions, and the single index and the reflectance follow from the mean electronic permittivity. The principal indices are listed lowest first, and the birefringence is their spread.", "Tensors have x along a and y in the plane of a and b, and a Born tensor is that of the atom at its site's listed position, with a row for each direction of the field. An element's sites are numbered in the structure's order.", "The structure's stability wasn't tested in HSE06.", "The remaining notes are on the crystal's structure and ground state.", "Without a U, r²SCAN+rVV10 can turn an insulating oxide or halide with moments into a metal.", "r²SCAN+rVV10 can give a metal moments that are too large, or that the real one lacks, and can choose the wrong order."], "caution": "Some of these results are doubtful; see the notes after them.", "values": {"electronic_permittivity": 3.39, "refractive_index": 1.84, "principal_refractive_indices": [1.77, 1.846, 1.905], "birefringence": 0.135, "reflectance_below_the_gap": 0.088, "electronic_polarisability_Å3_per_formula_unit": 20.8, "electronic_permittivity_tensor": [[3.17, -0.11, 0.05], [-0.11, 3.58, 0.09], [0.05, 0.09, 3.42]], "born_charges_e": [{"site": "Ag", "mean": 2.58, "tensor": [[2.1, -0.34, 0.53], [-0.53, 3.17, 0.1], [-0.05, 0.05, 2.48]]}, {"site": "Rh", "mean": 4.25, "tensor": [[4.31, -0.17, -0.53], [0.45, 4.02, 0.03], [0.29, -0.27, 4.41]]}, {"site": "F1", "mean": -0.75, "tensor": [[-1.14, 0.55, -0.01], [0.49, -0.68, 0.02], [-0.1, 0.18, -0.42]]}, {"site": "F2", "mean": -0.74, "tensor": [[-0.53, -0.34, -0.16], [-0.54, -0.93, -0.34], [-0.34, -0.5, -0.74]]}, {"site": "F3", "mean": -1.0, "tensor": [[-0.89, -0.27, 0.5], [-0.4, -0.77, 0.53], [0.48, 0.42, -1.34]]}, {"site": "F4", "mean": -0.82, "tensor": [[-0.67, -0.23, 0.55], [-0.13, -0.46, 0.3], [0.46, 0.41, -1.34]]}, {"site": "F5", "mean": -1.11, "tensor": [[-0.56, -0.29, -0.13], [-0.38, -1.76, -1.04], [-0.2, -0.83, -1.01]]}, {"site": "F6", "mean": -1.12, "tensor": [[-1.57, 0.93, -0.49], [0.78, -1.0, 0.46], [-0.56, 0.56, -0.8]]}]}, "structure": {"cell": {"a": 4.954, "b": 5.535, "c": 8.475, "alpha": 75.91, "beta": 90.57, "gamma": 61.66}, "sites": [["Ag", "1a", 0, 0, 0], ["Rh", "2i", 0.25, 0.5137, 0.7363], ["F", "2i", 0.1741, 0.2596, 0.2906], ["F", "2i", 0.2126, 0.2773, 0.6296], ["F", "2i", 0.2419, 0.2822, 0.9366], ["F", "2i", 0.2824, 0.7433, 0.5533], ["F", "2i", 0.3083, 0.7359, 0.8617], ["F", "2i", 0.3075, 0.734, 0.2278]], "relaxed_in": "r²SCAN+rVV10", "starting_structure": "a guess, made by putting other elements into another crystal's structure, and relaxing or resizing it with learned potentials"}, "ground_state": {"method": "r²SCAN+rVV10", "program": "dft", "energy_above_hull_meV_per_atom": 0, "magnetic_order": "ferromagnetic", "kind_of_order_is_decided_in_this_method": false}, "notes_on_the_results": {"notes": ["Light that passes straight through the layers has indices of 1.774 and 1.898, which differ by 0.124.", "The crystal has no gap in r²SCAN+rVV10, and a separate run found one of 1.69 eV in HSE06.", "Where the gap without exact exchange is narrow or closed, as it is here, HSE06's electronic permittivity can be far off.", "The remaining notes are on the crystal's structure and ground state.", "The magnetic order is undecided, since the lowest states are too close to rank with confidence.", "The ground state leaves out spin–orbit coupling, which is strong on Rh, and can change or remove the moments, and with them the order and any gap."]}, "run_times": {"this_property": ["HSE06 single point (15 atoms, 48 k-points, spin-polarised): 94 s on 16 vCPUs (Intel Xeon).", "HSE06 DFPT permittivity and Born charges with their ground state (15 atoms, 48 k-points, further k-points of its own for the field's response, spin-polarised): 14 min on 32 vCPUs (Intel Xeon).", "Together these used 8.1 vCPU-hours."]}}